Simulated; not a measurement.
{"formula": "TeO2", "space_group": "P4_12_12", "property": "a dopant's or impurity's charge states, levels and formation energy", "of": {"defect": "interstitial C"}, "series": ["Guests between the atoms in TeO2 (P4_12_12)", "C between the atoms in different crystals"], "results": {"r²SCAN": {"method": {"name": "r²SCAN supercell at one k-point, searched from several starting structures in PBEsol, corrected for its size, and set against HSE06's band edges, with the energies of the states that are stable or nearly so from a larger supercell of 96 atoms", "program": "VASP 6.6.1 for the supercells and the alignment of the band edges, and our DFT code for the host's permittivities, gap in HSE06 and competing phases, with our own scripts for the search, the relaxations and the size correction", "known_error": "As it's run here, against 10 measured levels of interstitials (all in Si or Ge), this method was 0.08 eV off on average, or 7% of the gap (18% at worst), where guessing mid-gap is 27% off. Any that it didn't find in the gap (2) count as at its edge. That passed our mark. The tests of the method as it's run here weren't blind: the calculation, and our rules for which values count, were refined after results on those cases had been seen, though nothing was fitted to them. Formation energies were checked only for 8 interstitial 3d metals in Si, and were 0.43 eV (16%) from measured ones on average, and mostly too low.", "formation_energies": "They are VASP's, all lowered by 0.23 eV, which is our DFT code's difference from it on single points at a charge of +2, each with its own elements. That is because VASP's PAW files here are lighter. At a charge of −2 the shifted energy still lies about 0.22 eV below our DFT code's."}, "values": {"host_band_gap_in_HSE06_eV": 4.17, "stable_charges": null, "transition_levels": [{"charges": "+4/+2", "above_valence_band_eV": null, "below_conduction_band_eV": null}, {"charges": "+2/0", "above_valence_band_eV": null, "below_conduction_band_eV": null}, {"charges": "0/-1", "above_valence_band_eV": null, "below_conduction_band_eV": null}, {"charges": "-1/-2", "above_valence_band_eV": null, "below_conduction_band_eV": null}], "formation_energy_with_fermi_level_at_valence_band_top_eV": {"+4": null, "+3": -3.33, "+2": -1.59, "+1": 1.33, "0": null, "-1": null, "-2": null}, "formation_energy_with_fermi_level_in_mid_gap_eV": null, "growth_for_these_energies": {"favours_the_defect": "most", "chemical_potentials_from_elements_at_0_K_eV": {"C": -0.92}, "in_equilibrium_with": ["elemental Te", "solid CO₂ from the Materials Project"]}, "unpaired_electrons": {"+4": 0, "+2": 0, "0": 0, "-1": 1, "-2": 0}}, "bader_charges": {"method": "Bader's partition of r²SCAN's density in our DFT code, on VASP's structures and spins, in units of e. They are usually much smaller than formal charges.", "by_the_cell's_charge": {"+4": {"guest": 2.31, "nearest_neighbours": [{"element": "O", "count": 3, "mean_charge": -1.22, "in_the_perfect_crystal": -1.24}]}, "+2": {"guest": 2.33, "nearest_neighbours": [{"element": "O", "count": 3, "mean_charge": -1.25, "in_the_perfect_crystal": -1.24}]}, "0": {"guest": 0.59, "nearest_neighbours": [{"element": "O", "count": 1, "mean_charge": -1.24, "in_the_perfect_crystal": -1.24}]}, "−1": {"guest": 0.1, "nearest_neighbours": [{"element": "O", "count": 1, "mean_charge": -1.24, "in_the_perfect_crystal": -1.24}]}, "−2": {"guest": -0.39, "nearest_neighbours": [{"element": "O", "count": 1, "mean_charge": -1.2, "in_the_perfect_crystal": -1.24}]}}}, "second_code": {"method": "Our DFT code repeated the stable states in r²SCAN as single points on VASP's structures and spins, with its own PAW files and its own energies of the elements. It then searched each for a lower electronic state, with the spin free and the atoms held. The structures, the band edges, any change in a larger supercell and any hydrogen-like estimate are taken from the first calculation, so those aren't checked.", "search_by_charge": {"+4": "It found no state more than 0.05 eV lower.", "+2": "It found no state more than 0.05 eV lower.", "0": "It found no state more than 0.05 eV lower.", "−1": "It found no state more than 0.05 eV lower.", "−2": "It found no state more than 0.05 eV lower."}}}, "HSE06": {"method": {"name": "HSE06 supercell at one k-point, with the atoms relaxed from where r²SCAN left them after a search in PBEsol, and corrected for its size, with r²SCAN's changes of energy in a larger supercell of 96 atoms", "program": "Our DFT code, after the semilocal runs in VASP 6.6.1, with our own scripts for the search, the relaxations and the size correction", "known_error": "As it's run here, against 9 measured levels of interstitials (all in Si or Ge), this method was 0.13 eV off on average, or 12% of the gap (28% at worst), where guessing mid-gap is 26% off. Any that it didn't find in the gap (2) count as at its edge. That missed our pass mark, since it lacked over a fifth of the levels. It gave no value for 1 more. The tests of the method as it's run here weren't blind: the calculation, and our rules for which values count, were refined after results on those cases had been seen, though nothing was fitted to them."}, "values": {"host_band_gap_eV": 4.2, "stable_charges": null, "transition_levels": [{"charges": "+4/+2", "above_valence_band_eV": null, "below_conduction_band_eV": null}, {"charges": "+2/+1", "above_valence_band_eV": null, "below_conduction_band_eV": null}, {"charges": "+1/0", "above_valence_band_eV": null, "below_conduction_band_eV": null}, {"charges": "0/-1", "above_valence_band_eV": null, "below_conduction_band_eV": null}, {"charges": "-1/-2", "above_valence_band_eV": null, "below_conduction_band_eV": null}]}}, "DD-RSH-CAM": {"method": {"name": "DD-RSH-CAM supercell at one k-point, with the atoms relaxed from where r²SCAN left them after a search in PBEsol, and corrected for its size, with r²SCAN's changes of energy in a larger supercell of 96 atoms", "program": "Our DFT code, after the semilocal runs in VASP 6.6.1, with our own scripts for the search, the relaxations and the size correction", "known_error": "As it's run here, against 9 measured levels of interstitials (all in Si or Ge), this method was 0.23 eV off on average, or 20% of the gap (54% at worst), and mostly too high, where guessing mid-gap is 26% off. Any that it didn't find in the gap (2) count as at its edge. That missed our pass mark, since it lacked over a fifth of the levels. It gave no value for 1 more. The tests of the method as it's run here weren't blind: the calculation, and our rules for which values count, were refined after results on those cases had been seen, though nothing was fitted to them."}, "values": {"host_band_gap_eV": 4.97, "stable_charges": null, "transition_levels": [{"charges": "+4/+2", "above_valence_band_eV": null, "below_conduction_band_eV": null}, {"charges": "+2/+1", "above_valence_band_eV": null, "below_conduction_band_eV": null}, {"charges": "+1/-1", "above_valence_band_eV": null, "below_conduction_band_eV": null}, {"charges": "-1/-2", "above_valence_band_eV": null, "below_conduction_band_eV": null}]}}}, "explaining_quantities": {"about": "These are for the first supercell, and the charges that came out stable, except those whose energy is only an estimate. Each functional relaxes from the last one's structure, and stops once it's predicted to gain under 8 meV more (16 in r²SCAN, after its first step), so distances may be a few hundredths of an Å off its own minimum, or still the last one's. One k-point can split bonds that should be equal, by as much as 6% for a soft centre in a narrow gap, and so a splitting of that size doesn't show a real distortion. A guest's move off its site may be false too. Orbitals are Kohn–Sham ones at the supercell's one k-point, which misses the band edges, and count from that functional's own valence-band top with no correction for the cell's charge, so they aren't transition levels. The nearest atoms needn't all be bonded.", "host_band_edges_on_r²SCAN's_structure_with_the_mean_potentials_aligned": {"r²SCAN": {"valence_band_top_eV": 0.0, "conduction_band_bottom_eV": 3.41}, "HSE06": {"valence_band_top_eV": -0.56, "conduction_band_bottom_eV": 3.61}}, "host_static_permittivity_in_r²SCAN_principal_values": [19.5, 19.5, 24.2], "r²SCAN": {"moments_and_shares": "within VASP's atomic spheres", "by_charge": {"+4": {"is_settled": false, "nearest_atoms_Å": {"O": [1.27, 1.3, 1.31], "Te": [2.65]}, "largest_move_of_a_host_atom_Å": 0.81, "the_cell's_moment_μB": 0, "highest_filled_orbital": {"eV": 0.06, "percent_on_the_guest": 0}, "lowest_empty_orbital": {"eV": 3.09, "percent_on_the_guest": 0}}, "+2": {"is_settled": false, "nearest_atoms_Å": {"O": [1.27, 1.29, 1.31], "Te": [2.98]}, "largest_move_of_a_host_atom_Å": 1.63, "the_cell's_moment_μB": 0, "highest_filled_orbital": {"eV": 1.28, "percent_on_the_guest": 0}, "lowest_empty_orbital": {"eV": 3.48, "percent_on_the_guest": 0}}, "0": {"is_settled": false, "nearest_atoms_Å": {"O": [1.19, 2.68], "Te": [2.22, 2.29]}, "largest_move_of_a_host_atom_Å": 1.22, "the_cell's_moment_μB": 0, "highest_filled_orbital": {"eV": 1.04, "percent_on_the_guest": 9}, "lowest_empty_orbital": {"eV": 3.05, "percent_on_the_guest": 26}}, "-1": {"is_settled": false, "nearest_atoms_Å": {"O": [1.25, 2.77], "Te": [2.12, 2.15]}, "largest_move_of_a_host_atom_Å": 1.36, "the_cell's_moment_μB": 1, "moment_on_the_guest_μB": 0.26, "highest_filled_orbital": {"eV": 2.09, "percent_on_the_guest": 29}, "lowest_empty_orbital": {"eV": 3.17, "percent_on_the_guest": 14}}, "-2": {"is_settled": false, "nearest_atoms_Å": {"O": [1.36], "Te": [2.04, 2.76]}, "largest_move_of_a_host_atom_Å": 1.51, "the_cell's_moment_μB": 0, "highest_filled_orbital": {"eV": 1.83, "percent_on_the_guest": 26}, "lowest_empty_orbital": {"eV": 3.49, "percent_on_the_guest": 0}}}}, "HSE06": {"moments_and_shares": "Hirshfeld's and Voronoi's, in our DFT code", "by_charge": {"+4": {"is_settled": false, "nearest_atoms_Å": {"O": [1.25, 1.28, 1.31], "Te": [2.62]}, "largest_move_of_a_host_atom_Å": 0.84, "the_cell's_moment_μB": 0, "highest_filled_orbital": {"eV": 0.05, "percent_on_the_guest": 0}, "lowest_empty_orbital": {"eV": 3.94, "percent_on_the_guest": 0}}, "+2": {"is_settled": false, "nearest_atoms_Å": {"O": [1.27, 1.27, 1.31], "Te": [2.98]}, "largest_move_of_a_host_atom_Å": 1.65, "the_cell's_moment_μB": 0, "highest_filled_orbital": {"eV": 1.41, "percent_on_the_guest": 1}, "lowest_empty_orbital": {"eV": 4.32, "percent_on_the_guest": 1}}, "+1": {"is_settled": false, "nearest_atoms_Å": {"O": [1.27, 1.27, 1.3], "Te": [2.93]}, "largest_move_of_a_host_atom_Å": 1.41, "the_cell's_moment_μB": 1, "moment_on_the_guest_μB": 0.02, "highest_filled_orbital": {"eV": 1.54, "percent_on_the_guest": 2}, "lowest_empty_orbital": {"eV": 3.53, "percent_on_the_guest": 2}}, "0": {"is_settled": false, "nearest_atoms_Å": {"O": [1.18, 2.69], "Te": [2.2, 2.27]}, "largest_move_of_a_host_atom_Å": 1.23, "the_cell's_moment_μB": 0, "highest_filled_orbital": {"eV": 1.05, "percent_on_the_guest": 18}, "lowest_empty_orbital": {"eV": 3.94, "percent_on_the_guest": 30}}, "-1": {"is_settled": false, "nearest_atoms_Å": {"O": [1.27, 2.76], "Te": [2.1, 2.12]}, "largest_move_of_a_host_atom_Å": 1.38, "the_cell's_moment_μB": 1, "moment_on_the_guest_μB": 0.43, "highest_filled_orbital": {"eV": 2.0, "percent_on_the_guest": 41}, "lowest_empty_orbital": {"eV": 3.91, "percent_on_the_guest": 24}}, "-2": {"is_settled": false, "nearest_atoms_Å": {"O": [1.35], "Te": [2.02, 2.72]}, "largest_move_of_a_host_atom_Å": 1.53, "the_cell's_moment_μB": 0, "highest_filled_orbital": {"eV": 1.88, "percent_on_the_guest": 40}, "lowest_empty_orbital": {"eV": 4.3, "percent_on_the_guest": 1}}}}, "DD-RSH-CAM": {"moments_and_shares": "Hirshfeld's and Voronoi's, in our DFT code", "by_charge": {"+4": {"is_settled": false, "nearest_atoms_Å": {"O": [1.23, 1.26, 1.31], "Te": [2.6]}, "largest_move_of_a_host_atom_Å": 0.89, "the_cell's_moment_μB": 0, "highest_filled_orbital": {"eV": 0.05, "percent_on_the_guest": 0}, "lowest_empty_orbital": {"eV": 4.72, "percent_on_the_guest": 0}}, "+2": {"is_settled": false, "nearest_atoms_Å": {"O": [1.25, 1.26, 1.3], "Te": [3.0]}, "largest_move_of_a_host_atom_Å": 1.66, "the_cell's_moment_μB": 0, "highest_filled_orbital": {"eV": 1.49, "percent_on_the_guest": 1}, "lowest_empty_orbital": {"eV": 5.14, "percent_on_the_guest": 1}}, "+1": {"is_settled": false, "nearest_atoms_Å": {"O": [1.25, 1.26, 1.29], "Te": [2.94]}, "largest_move_of_a_host_atom_Å": 1.41, "the_cell's_moment_μB": 1, "moment_on_the_guest_μB": 0.01, "highest_filled_orbital": {"eV": 1.5, "percent_on_the_guest": 2}, "lowest_empty_orbital": {"eV": 4.26, "percent_on_the_guest": 2}}, "-1": {"is_settled": false, "nearest_atoms_Å": {"O": [1.26, 2.76], "Te": [2.09, 2.12]}, "largest_move_of_a_host_atom_Å": 1.39, "the_cell's_moment_μB": 1, "moment_on_the_guest_μB": 0.44, "highest_filled_orbital": {"eV": 1.99, "percent_on_the_guest": 44}, "lowest_empty_orbital": {"eV": 4.74, "percent_on_the_guest": 21}}, "-2": {"is_settled": false, "nearest_atoms_Å": {"O": [1.34], "Te": [2.02, 2.69]}, "largest_move_of_a_host_atom_Å": 1.57, "the_cell's_moment_μB": 0, "highest_filled_orbital": {"eV": 1.92, "percent_on_the_guest": 42}, "lowest_empty_orbital": {"eV": 5.09, "percent_on_the_guest": 1}}}}}, "structure": {"host": {"relaxed_in": "r²SCAN", "relaxed_by": "our DFT code", "cell": {"a": 4.844, "c": 7.703}, "sites": [["Te", "4a", 0.0299, 0.0299, 0], ["O", "8b", 0.1388, 0.2619, 0.1841]], "starting_structure": "a measured one from the Crystallography Open Database"}, "defect_in_r²SCAN": {"supercell_vectors_Å": [[-9.689, 0.0, 0.0], [0.0, -9.689, 0.0], [-4.844, -4.844, 7.703]], "the_16_nearest_atoms_from_the_guest_by_charge_Å": {"+4, not settled": [["O", -1.02, -0.07, -0.75], ["O", 0.4, -1.09, 0.58], ["O", 0.74, 1.06, 0.19], ["Te", -0.3, -2.51, -0.8], ["O", 0.81, -1.78, -2.1], ["Te", 2.19, 0.19, 1.92], ["Te", -0.5, 2.92, -0.64], ["O", 0.7, 0.69, 2.92], ["O", -1.71, 1.87, 1.83], ["Te", 2.18, 0.03, -2.55], ["Te", -3.1, 0.36, 1.34], ["O", 3.24, -0.47, -1.09], ["O", 1.21, -3.52, -0.08], ["O", -1.35, 1.46, -3.16], ["O", -1.65, -2.97, 1.8], ["O", 0.82, 3.23, -1.93]], "+2, not settled": [["O", 0.32, 0.33, -1.18], ["O", -0.49, 0.8, 0.88], ["O", 0.15, -1.27, 0.28], ["Te", -2.96, 0.34, -0.03], ["O", 2.03, -0.64, 2.24], ["Te", 0.79, -2.38, 1.93], ["O", 2.54, 1.83, -0.77], ["O", -2.38, 1.73, -1.35], ["Te", 1.19, 2.29, -2.04], ["Te", 0.9, 2.69, 1.78], ["Te", 3.43, 0.13, -0.1], ["Te", 1.1, -2.57, -2.04], ["O", -0.41, -1.68, 3.17], ["O", -2.39, -1.05, -2.54], ["O", 0.31, 3.64, 0.27], ["O", -2.9, -0.72, 2.36]], "0, not settled": [["O", 0.17, 0.83, 0.83], ["Te", -1.49, 0.63, -1.52], ["Te", 1.25, -1.85, 0.47], ["O", 0.23, 1.86, -1.91], ["O", 1.87, -0.78, 1.92], ["O", 2.36, -1.21, -0.95], ["O", -2.51, -1.03, -0.76], ["O", -0.98, -0.5, -2.94], ["O", -2.29, 1.85, 1.09], ["Te", -1.72, 0.85, 2.59], ["O", 2.67, 1.88, 0.96], ["O", 0.13, -2.85, -1.87], ["Te", 1.14, 3.33, 0.48], ["O", -0.41, -2.34, 2.93], ["O", -2.2, -2.95, 1.03], ["Te", 3.53, 0.52, -1.41]], "-1, not settled": [["O", 0.14, 0.88, 0.89], ["Te", -1.4, 0.56, -1.5], ["Te", 1.21, -1.75, 0.31], ["O", 0.31, 1.91, -1.98], ["O", 1.95, -0.79, 1.8], ["O", 2.46, -1.23, -1.07], ["O", -2.59, -1.09, -1.0], ["Te", -1.63, 0.88, 2.46], ["O", -2.28, 1.87, 0.99], ["O", -0.9, -0.49, -2.99], ["O", 2.72, 1.85, 0.83], ["O", 0.18, -2.83, -1.96], ["Te", 1.17, 3.25, 0.37], ["O", -0.4, -2.33, 2.85], ["O", -3.2, -0.58, 1.86], ["O", -2.17, -2.97, 0.88]], "-2, not settled": [["O", -1.05, 0.29, 0.81], ["Te", 1.6, 1.25, 0.15], ["Te", -0.53, -1.18, -1.59], ["Te", -0.91, -1.37, 2.22], ["O", 0.74, 2.08, 1.66], ["O", -1.97, 0.53, -2.09], ["O", 1.09, -2.47, -1.21], ["O", -1.92, -2.14, 0.82], ["O", 1.11, 2.63, -1.24], ["O", 0.49, -0.67, -3.11], ["O", -1.87, 2.92, 0.65], ["Te", -3.25, 1.35, 0.2], ["O", 0.54, -3.1, 1.68], ["O", 2.83, 0.38, -2.16], ["O", 2.32, -0.24, 2.73], ["O", 2.93, -2.0, 0.73]]}}}, "notes": {"on all the methods": ["Charges from +4 to −2 were calculated, in a supercell of 48 atoms whose images lie 9.7 Å apart. There, at one mean-value k-point, away from Γ, VASP relaxed 139 defect structures with PBEsol, and then, with r²SCAN, the best at each charge that the defect held. A relaxation stops, often at its first step in the second functional, once it is predicted to gain under 4 meV more in the first or 8 meV in the second (16 after its first step), and that gain is counted. One that runs out of steps may have up to 50 meV left. The size correction (after Kumagai and Oba) uses a static permittivity of 19 to 24 by axis. Of the structures in PBEsol, 72 began from random places, at charges of +4, +3, +2, 0, −1 and −2, and nine of these came to no usable end. Where PBEsol left other forms near the best there, the lowest few were relaxed in r²SCAN too. Last, twelve in PBEsol began from the best structure of a nearby charge, which led to a lower state at a charge of +3, +2 and +1. That stage, with its finds carried to nearby charges, lowered the first supercell's own state by 0.52 eV at +3, 0.79 eV at +2, 1.21 eV at +1, 0.14 eV at 0 and 0.25 eV at −1. Since the first supercell's size can decide between close structures, two more of them, at charges of 0 and −1, were relaxed in r²SCAN in a larger one too. For the charge 0 such a structure lies 0.36 eV (9% of HSE06's gap) below the earlier choice there, and 0.13 eV above it in the first supercell. It takes that one's place in both cells. For the charge −1 such a structure lies 0.64 eV (15% of HSE06's gap) below the earlier choice there, and 0.23 eV above it in the first supercell. It takes that one's place in both cells. A structure that was replaced didn't go on to the hybrids, in which it could be the lower.", "Only its likeliest places and some random ones were calculated, so a lower one may have been missed.", "A guest that takes a host atom's site, and leaves that atom between the others, can count as this defect too, but the search often misses such forms. The values aren't compared with those of the two as separate defects, which may cost less.", "At a charge of −2 it has in effect taken one O's site in the first supercell, so the atom without a site is the host's.", "Only the nearest neighbours are listed, so longer bonds may be left out.", "Every value leaves out spin–orbit coupling, which in r²SCAN narrows the host's gap by 0.09 eV (3%).", "The host was relaxed with its symmetry kept. On a coarser k-mesh that both codes took, VASP's gap with the supercell's PAW files differs from our DFT code's in HSE06 by +0.014 eV (+0.3%), and in DD-RSH-CAM by −0.061 eV (−1.2%). The conduction-band bottom is set by our DFT code's gap, so depths below it from VASP's cells would change by as much against VASP's own.", "DD-RSH-CAM's share of exact exchange comes from the electronic permittivity in r²SCAN, and wasn't made self-consistent. Fitted to the screening in the random-phase approximation on r²SCAN's bands, its inverse range is 1.34 Å⁻¹.", "The search can still miss a lower structure. In 91 settled defects of a random sample, twelve further random starting structures at each charge that they held lowered the least energy at some Fermi level by over 0.1 eV in 11, in r²SCAN's first supercell. The median of those falls was 0.4 eV (17% of the gap), and the largest 1.9 eV. Counting unstable charges too, 27 of 424 states fell by over 0.1 eV. This record's values include no such further random structures.", "At a charge of 0 and −1, the search's last stage replaced its earlier state, for a gain of under 0.5 eV. That earlier state could still be the lower in a larger supercell or a hybrid.", "To scale any error here, 0.1 eV is 2.4% of this crystal's gap in HSE06. The tests and other runs of ours that the methods' notes cite mostly used earlier builds of the programs."], "on r²SCAN": ["Aligned by the mean electrostatic potential, HSE06's valence-band top lies 0.56 eV below r²SCAN's, and its conduction-band bottom 0.20 eV above r²SCAN's, whose gap is 3.41 eV with the supercell's settings. Unless it is said below, a deep level stays put while those edges move, so its depth changes by that edge's shift.", "With r²SCAN, VASP also relaxed the states that are stable or nearly so in a larger supercell, of 96 atoms whose images lie 12.4 Å apart, and corrected them likewise. That changed their energies by +0.29 eV at +4, +0.47 eV at +3, +0.36 eV at +2, +0.19 eV at +1, +0.02 eV at 0, +0.05 eV at −1 and +0.02 eV at −2. The results include those changes, while the structures and the relaxation that follows a capture are the first cell's. Any other charge takes the change of the nearest one that was repeated, or of that one's earlier structure where the larger cell chose another. Counting from the valence-band top, and with the structures that the larger cell chose, the first cell alone gave (+4/+3) at 1.59 eV; (+3/+2) at 1.85 eV; (+2/−1) at 3.05 eV; (−1/−2) at 3.32 eV. Not all of that is settled. A still larger cell might move (+2/0) and the formation energy by up to as much again, either way.", "At a charge of +2, it has 3 O at 1.27 to 1.31 Å, and one Te atom has moved 1.6 Å away from it. At a charge of +4, it has 3 O at 1.27 to 1.31 Å, and 2 O atoms have moved 0.7 to 0.8 Å towards it. At a charge of 0, it has 1 O at 1.19 Å, and one O atom has moved 1.2 Å away from it. At a charge of −1, with one unpaired electron and 67% of the atoms' spin on one C and one O, it has 1 O at 1.25 Å, and one O atom has moved 1.4 Å away from it. At a charge of −2, it has 1 O at 1.36 Å, and one O atom has moved 1.5 Å away from it.", "From its element at 0 K, whatever else that would form, it costs 0.92 eV less.", "The following capture's numbers are only for information, and aren't settled, since the energy of one of its two charges isn't. At a charge of +4 the defect can capture an electron from the conduction-band bottom, which frees 2.39 eV. Its luminescence isn't settled, since in one parabola the forces would account for under half of the relaxation within the cell (as where a bond forms or breaks, or more rarely where one k-point sets the two states' unlike orientations apart in energy), so these numbers are only for information. Of that relaxation, 0.33 eV is the correction for the cell's size, mostly for the ions' polarisation beyond it. The motion and its forces are only those within the cell. Any error in HSE06's gap passes into these energies. So this capture's relaxation probably includes a step from one well to another, which one pair of parabolas doesn't describe, and no phonon energy, Huang–Rhys factor, barrier or width is given. This capture is at the level (+4/+3), 1.77 eV above the valence-band top and 2.39 eV below the conduction-band bottom. That isn't among the levels above, since the state at a charge of +3 misses being stable by 0.02 eV where it comes nearest. In that state, with one unpaired electron and 56% of the atoms' spin on one Te, it has 3 O at 1.27 to 1.32 Å, and one Te atom has moved 1.6 Å away from it.", "At a charge of −2 at least one starting structure didn't settle, or moved atoms too far out for this cell, and is left out. At a charge of +4 the search's last stage found a form 0.5 eV lower in PBEsol. It isn't counted, since it moved atoms too far out for this cell, may have distorted the crystal as a whole, or didn't settle in r²SCAN, so such a state isn't ruled out, and the energy and levels at that charge may be off by as much. At a charge of 0 the search's last stage found a form 0.4 eV lower in PBEsol. It isn't counted, since it moved atoms too far out for this cell, may have distorted the crystal as a whole, or didn't settle in r²SCAN, so such a state isn't ruled out, and the energy and levels at that charge may be off by as much. At a charge of −2 the search's last stage found a form 1.0 eV lower in PBEsol. It isn't counted, since it moved atoms too far out for this cell, may have distorted the crystal as a whole, or didn't settle in r²SCAN, so such a state isn't ruled out, and the energy and levels at that charge may be off by as much. The search stops at a charge of −2, though the defect may have room for more electrons. So a level may be missing, and the formation energy too high where the Fermi level is high. Runs beyond it were made, but some didn't settle or moved atoms too far out for this cell.", "At a charge of +4 a lower form was found that couldn't be counted, so its energy and levels aren't settled. At a charge of 0 a lower form was found that couldn't be counted, so its energy and levels aren't settled. At a charge of −2 a lower form was found that couldn't be counted, so its energy and levels aren't settled. A form at a charge of −2, which couldn't be counted, may leave −1 unstable, so the energy and levels at −1 aren't settled. That charge may be the lowest in mid-gap, so the energy there isn't settled.", "These numbers aren't settled, and are only for information. The charges that came out stable are +4, +2, 0, −1 and −2. With the Fermi level at the valence-band top, the formation energy came out at −5.10 eV at a charge of +4, 4.18 eV at 0, 7.26 eV at −1 and 10.55 eV at −2. Counted from the valence-band top, the runs put the level (+4/+2) at 1.75 eV, the level (+2/0) at 2.88 eV, the level (0/−1) at 3.08 eV and the level (−1/−2) at 3.29 eV. In mid-gap the formation energy came out at 2.58 eV.", "O₂ is taken as no richer than at 1000 K and 1 bar, and all else is at 0 K. With the Fermi level less than 0.80 eV above the valence-band top its energy is below zero, so it would form until it had pushed the Fermi level back.", "HSE06 often makes so wide a gap too narrow, by a few tenths of an eV or, in the widest, by over 2 eV, so levels may lie further from one edge or both than is given, and one just inside the true gap may be missed. The edges' error also passes into the formation energies of charged states, and of those with a shallow or localised carrier.", "The chemical potentials rest on energies at 0 K in r²SCAN, by our DFT code, of the elements, the host and any competing phases, each relaxed within its symmetry and searched for lower magnetic states in small cells. Those phases were picked from lists of known and predicted crystals by earlier calculations and learned potentials' estimates, so one may have been missed. Unmeasured cells that seem to be only the host with a little of the guest weren't counted.", "The potentials depend on a compound that is made of molecules, and is counted as a solid at 0 K. If it's a gas in a real growth, the defect's cost could differ by an eV or more.", "Between the charges +4 and +2 this C's Bader charge changes by only 0.02 e, so the carriers that make that difference probably lie mostly on the host's atoms."], "on HSE06": ["Our DFT code then relaxed the perfect cell and seven of the defect's structures in HSE06, on the same lattice. The perfect cell's atoms moved by up to 0.02 Å, which gained 0.09 eV, and the defect's structures were given the same moves beforehand. The valence-band top and the gap of 4.20 eV are HSE06's by our DFT code for the crystal's own cell, whose atoms were relaxed likewise, but on a k-mesh and with its symmetry kept. That widened the gap by 0.03 eV.", "The study in r²SCAN has these doubts. At a charge of +4 a lower form was found that couldn't be counted, so its energy and levels aren't settled. At a charge of 0 a lower form was found that couldn't be counted, so its energy and levels aren't settled. At a charge of −2 a lower form was found that couldn't be counted, so its energy and levels aren't settled. A form at a charge of −2, which couldn't be counted, may leave −1 unstable, so the energy and levels at −1 aren't settled. That charge may be the lowest in mid-gap, so the energy there isn't settled. The hybrid started only from its structures, so a level beside a charge of +4, 0, −1 and −2 isn't settled here either.", "This hybrid lacks a form that a semilocal search found. A form at a charge of −2, which couldn't be counted, may leave +1 unstable, so the energy and levels at +1 aren't settled.", "At each structure's end our DFT code searched for a lower electronic state, with the net spin free. The atoms were held in that search, so it can miss a state that is lower only once they have moved. For the states that count it found none more than 0.03 eV lower.", "With r²SCAN, VASP also relaxed the states that are stable or nearly so in a larger supercell, of 96 atoms whose images lie 12.4 Å apart, and corrected them likewise. That changed their energies by +0.29 eV at +4, +0.47 eV at +3, +0.36 eV at +2, +0.19 eV at +1, +0.02 eV at 0, +0.05 eV at −1 and +0.02 eV at −2. HSE06 wasn't run in that cell, and its energies at those charges are given the same changes. A still larger cell might move a level by up to as much again, either way. Any other charge takes the change of the nearest one that was repeated, or of that one's earlier structure where the larger cell chose another.", "As the Fermi level rises through the gap, the defect's charge seems to go from +4 to +2, then +1, then 0, then −1, then −2. (+4/+2) isn't settled, and came out 1.70 eV above the valence-band top and 2.50 eV below the conduction-band bottom. It takes more than one electron at once, but there the charge +3 lies 0.08 eV higher, so near that a negative U isn't shown. (+2/+1) isn't settled, and came out 2.92 eV above the valence-band top and 1.28 eV below the conduction-band bottom. (+1/0) isn't settled, and came out 3.06 eV above the valence-band top and 1.14 eV below the conduction-band bottom. (0/−1) isn't settled, and came out 3.08 eV above the valence-band top and 1.12 eV below the conduction-band bottom. (−1/−2) isn't settled, and came out 3.25 eV above the valence-band top and 0.95 eV below the conduction-band bottom.", "Counting from the valence-band top, the study from r²SCAN's energies, in HSE06's gap of 4.17 eV on r²SCAN's structure, has (+4/+2) at 1.76 eV; (+2/0) at 2.88 eV; (0/−1) at 3.08 eV; (−1/−2) at 3.29 eV. Not all of that study's levels are settled.", "At a charge of +2, it has 3 O at 1.27 to 1.31 Å, and one Te atom has moved 1.6 Å away from it. At a charge of +1, with one unpaired electron and 67% of the atoms' spin on one Te, it has 3 O at 1.27 to 1.30 Å, and one Te atom has moved 1.4 Å away from it. At a charge of +4, it has 3 O at 1.25 to 1.31 Å, and 2 O atoms have moved 0.7 to 0.8 Å towards it. At a charge of 0, it has 1 O at 1.18 Å, and one O atom has moved 1.2 Å away from it. At a charge of −1, with one unpaired electron and 65% of the atoms' spin on one C and one O, it has 1 O at 1.27 Å, and one O atom has moved 1.4 Å away from it.", "The defect's own relaxation in HSE06 gained 0.08 eV at +4, 0.04 eV at +3, 0.03 eV at +2, 0.02 eV at +1, 0.01 eV at 0, 0.05 eV at −1 and 0.04 eV at −2.", "The following capture's numbers are only for information, and aren't settled, since one of its two states isn't counted as stable. At a charge of +4 the defect can capture an electron from the conduction-band bottom, which frees 2.42 eV. Its luminescence isn't settled, since in one parabola the forces would account for under half of the relaxation within the cell (as where a bond forms or breaks, or more rarely where one k-point sets the two states' unlike orientations apart in energy), so these numbers are only for information. The atoms then move, by 21.5 amu^½ Å in mass-weighted distance, and give 1.90 eV to phonons, so the emission peaks at 0.52 eV. Of that relaxation, 0.37 eV is the correction for the cell's size, mostly for the ions' polarisation beyond it. The motion and its forces are only those within the cell. Any error in HSE06's gap passes into these energies. So this capture's relaxation probably includes a step from one well to another, which one pair of parabolas doesn't describe, and no phonon energy, Huang–Rhys factor, barrier or width is given. This capture is at the level (+4/+3), 1.78 eV above the valence-band top and 2.42 eV below the conduction-band bottom. That isn't among the levels above, since the state at a charge of +3 misses being stable by 0.08 eV where it comes nearest. In that state, with one unpaired electron and 59% of the atoms' spin on one Te, it has 3 O at 1.26 to 1.32 Å, and one Te atom has moved 1.7 Å away from it.", "At a charge of −2 at least one starting structure didn't settle, or moved atoms too far out for this cell, and is left out. At a charge of +4 the search's last stage found a form 0.5 eV lower in PBEsol. It isn't counted, since it moved atoms too far out for this cell, may have distorted the crystal as a whole, or didn't settle in r²SCAN, so such a state isn't ruled out, and the energy and levels at that charge may be off by as much. At a charge of 0 the search's last stage found a form 0.4 eV lower in PBEsol. It isn't counted, since it moved atoms too far out for this cell, may have distorted the crystal as a whole, or didn't settle in r²SCAN, so such a state isn't ruled out, and the energy and levels at that charge may be off by as much. At a charge of −2 the search's last stage found a form 1.0 eV lower in PBEsol. It isn't counted, since it moved atoms too far out for this cell, may have distorted the crystal as a whole, or didn't settle in r²SCAN, so such a state isn't ruled out, and the energy and levels at that charge may be off by as much. The search stops at a charge of −2, though the defect may have room for more electrons. So a level may be missing where the Fermi level is high. Runs beyond it were made, but some didn't settle or moved atoms too far out for this cell.", "HSE06 often makes so wide a gap too narrow, by a few tenths of an eV or, in the widest, by over 2 eV, so levels may lie further from one edge or both than is given, and one just inside the true gap may be missed."], "on DD-RSH-CAM": ["Our DFT code then relaxed the perfect cell and seven of the defect's structures in DD-RSH-CAM, on the same lattice. The perfect cell's atoms moved by up to 0.05 Å, which gained 0.74 eV, and the defect's structures were given the same moves beforehand. The valence-band top and the gap of 4.97 eV are DD-RSH-CAM's by our DFT code for the crystal's own cell, whose atoms were relaxed likewise, but on a k-mesh and with its symmetry kept. That widened the gap by 0.08 eV. DD-RSH-CAM's share of exact exchange falls from 100% at short range to 20% at long range, which is the inverse of the crystal's electronic permittivity, and is half way between at 0.4 Å.", "The study in r²SCAN has these doubts. At a charge of +4 a lower form was found that couldn't be counted, so its energy and levels aren't settled. At a charge of 0 a lower form was found that couldn't be counted, so its energy and levels aren't settled. At a charge of −2 a lower form was found that couldn't be counted, so its energy and levels aren't settled. A form at a charge of −2, which couldn't be counted, may leave −1 unstable, so the energy and levels at −1 aren't settled. That charge may be the lowest in mid-gap, so the energy there isn't settled. The hybrid started only from its structures, so a level beside a charge of +4, 0, −1 and −2 isn't settled here either.", "This hybrid lacks a form that a semilocal search found. A form at a charge of −2, which couldn't be counted, may leave +1 unstable, so the energy and levels at +1 aren't settled.", "At each structure's end our DFT code searched for a lower electronic state, with the net spin free. The atoms were held in that search, so it can miss a state that is lower only once they have moved. For the states that count it found none more than 0.03 eV lower.", "With r²SCAN, VASP also relaxed the states that are stable or nearly so in a larger supercell, of 96 atoms whose images lie 12.4 Å apart, and corrected them likewise. That changed their energies by +0.29 eV at +4, +0.47 eV at +3, +0.36 eV at +2, +0.19 eV at +1, +0.02 eV at 0, +0.05 eV at −1 and +0.02 eV at −2. DD-RSH-CAM wasn't run in that cell, and its energies at those charges are given the same changes. A still larger cell might move a level by up to as much again, either way. Any other charge takes the change of the nearest one that was repeated, or of that one's earlier structure where the larger cell chose another.", "As the Fermi level rises through the gap, the defect's charge seems to go from +4 to +2, then +1, then −1, then −2. (+4/+2) isn't settled, and came out 2.07 eV above the valence-band top and 2.90 eV below the conduction-band bottom. It takes more than one electron at once, but there the charge +3 lies 0.08 eV higher, so near that a negative U isn't shown. (+2/+1) isn't settled, and came out 3.39 eV above the valence-band top and 1.58 eV below the conduction-band bottom. (+1/−1) isn't settled, and came out 3.61 eV above the valence-band top and 1.36 eV below the conduction-band bottom. It takes more than one electron at once, but there the charge 0 lies 0.04 eV higher, so near that a negative U isn't shown. (−1/−2) isn't settled, and came out 3.77 eV above the valence-band top and 1.20 eV below the conduction-band bottom.", "Counting from the valence-band top, the study from r²SCAN's energies, in HSE06's gap of 4.2 eV, has (+4/+2) at 1.76 eV; (+2/0) at 2.88 eV; (0/−1) at 3.08 eV; (−1/−2) at 3.29 eV. That puts (+4/+2) 2.41 eV, (+2/0) 1.28 eV, (0/−1) 1.09 eV and (−1/−2) 0.88 eV below HSE06's conduction-band bottom. Not all of that study's levels are settled.", "At a charge of +2, it has 3 O at 1.25 to 1.30 Å, and one Te atom has moved 1.7 Å away from it. At a charge of +1, with one unpaired electron and 69% of the atoms' spin on one Te, it has 3 O at 1.25 to 1.29 Å, and one Te atom has moved 1.4 Å away from it. At a charge of +4, it has 3 O at 1.23 to 1.31 Å, and 2 O atoms have moved 0.7 to 0.9 Å towards it. At a charge of −1, with one unpaired electron and 68% of the atoms' spin on one C and one O, it has 1 O at 1.26 Å, and one O atom has moved 1.4 Å away from it. At a charge of −2, it has 1 O at 1.34 Å, and one O atom has moved 1.6 Å away from it.", "The defect's own relaxation in DD-RSH-CAM gained 0.34 eV at +4, 0.16 eV at +3, 0.13 eV at +2, 0.11 eV at +1, 0.08 eV at 0, 0.12 eV at −1 and 0.13 eV at −2.", "The following capture's numbers are only for information, and aren't settled, since one of its two states isn't counted as stable. At a charge of +4 the defect can capture an electron from the conduction-band bottom, which frees 2.81 eV. Its luminescence isn't settled, since a carrier has a wide orbital, which in so small a cell gains too much by exchange with itself, so these numbers are only for information. Of that relaxation, 0.35 eV is the correction for the cell's size, mostly for the ions' polarisation beyond it. The motion and its forces are only those within the cell. Any error in DD-RSH-CAM's gap passes into these energies. So this capture's relaxation probably includes a step from one well to another, which one pair of parabolas doesn't describe, and no phonon energy, Huang–Rhys factor, barrier or width is given. This capture is at the level (+4/+3), 2.16 eV above the valence-band top and 2.81 eV below the conduction-band bottom. That isn't among the levels above, since the state at a charge of +3 misses being stable by 0.08 eV where it comes nearest. In that state, with one unpaired electron and 62% of the atoms' spin on one Te, it has 3 O at 1.24 to 1.32 Å, and one Te atom has moved 1.7 Å away from it.", "At a charge of −2 at least one starting structure didn't settle, or moved atoms too far out for this cell, and is left out. At a charge of +4 the search's last stage found a form 0.5 eV lower in PBEsol. It isn't counted, since it moved atoms too far out for this cell, may have distorted the crystal as a whole, or didn't settle in r²SCAN, so such a state isn't ruled out, and the energy and levels at that charge may be off by as much. At a charge of 0 the search's last stage found a form 0.4 eV lower in PBEsol. It isn't counted, since it moved atoms too far out for this cell, may have distorted the crystal as a whole, or didn't settle in r²SCAN, so such a state isn't ruled out, and the energy and levels at that charge may be off by as much. At a charge of −2 the search's last stage found a form 1.0 eV lower in PBEsol. It isn't counted, since it moved atoms too far out for this cell, may have distorted the crystal as a whole, or didn't settle in r²SCAN, so such a state isn't ruled out, and the energy and levels at that charge may be off by as much. The search stops at a charge of −2, though the defect may have room for more electrons. So a level may be missing where the Fermi level is high. Runs beyond it were made, but some didn't settle or moved atoms too far out for this cell.", "In our tests on oxides of Zn, Cd or main-group metals, DD-RSH-CAM's gap was usually wider than the measured one, in nine of them by 0.7 eV on average. So this gap may be too wide, and levels may lie nearer one edge or both than is given."]}, "run_times": ["HSE06 single point, with a search for lower states, in our DFT code, 2 runs (48 to 49 atoms): 433 to 546 s each on 8 vCPUs (Intel Xeon).", "HSE06 relaxation, with a search for lower states, in our DFT code, 9 runs (48 to 49 atoms): 136 to 1,375 s each on 8 vCPUs (AMD EPYC, Intel Xeon).", "HSE06 band edges of the host in our DFT code (12 atoms): 13 s on 16 vCPUs (AMD EPYC).", "HSE06 relaxation of the host's own cell in our DFT code (12 atoms): 64 s on 8 vCPUs (Intel Xeon).", "HSE06 band edges of the host in our DFT code (12 atoms): 73 s on 8 vCPUs (Intel Xeon).", "DD-RSH-CAM single point, with a search for lower states, in our DFT code, 2 runs (48 to 49 atoms): 391 to 775 s each on 8 vCPUs (Intel Xeon).", "DD-RSH-CAM relaxation, with a search for lower states, in our DFT code, 10 runs (48 to 49 atoms): 320 to 1,680 s each on 8 vCPUs (AMD EPYC, Intel Xeon).", "DD-RSH-CAM band edges of the host in our DFT code (12 atoms): 32 s on 16 vCPUs (AMD EPYC).", "DD-RSH-CAM relaxation of the host's own cell in our DFT code (12 atoms): 380 s on 8 vCPUs (Intel Xeon).", "DD-RSH-CAM band edges of the host in our DFT code (12 atoms): 66 s on 8 vCPUs (AMD EPYC).", "HSE06 single point of a reference in our DFT code (4 atoms): 24 s on 8 vCPUs (AMD EPYC).", "r²SCAN single point, with a search for lower states, in our DFT code, 6 runs (48 to 49 atoms): 41 to 74 s each on 8 vCPUs (Intel Xeon).", "r²SCAN single point of a reference in our DFT code (4 atoms): 4 s on 8 vCPUs (AMD EPYC).", "G₀W₀ of the host in our DFT code (12 atoms): 9 s on 16 vCPUs (AMD EPYC).", "G₀W₀ of a doped supercell in our DFT code, 2 runs (49 atoms): 57 to 118 s each on 16 vCPUs (AMD EPYC)."]}